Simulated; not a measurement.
{"formula": "SnS", "space_group": "Cmcm", "property": "point defect", "of": {"defect": "F on S's site"}, "method": {"name": "DD-RSH-CAM supercell at one k-point, with the atoms held where r²SCAN+rVV10 left them after a search in PBEsol, and corrected for its size", "program": "VASP 6.6.1, with our DFT code for the band gap and the permittivities, and pydefect 0.10.1 for the correction", "known_error": "Seventeen donors' levels were 0.19 eV from measured ones on average, but the six deeper than 0.1 eV were 0.4 off and the worst 1.7."}, "notes": ["Only the nearest neighbours are listed, so longer bonds may be left out.", "A shallow level's depth isn't the hybrid's own, since the model takes its mass and permittivity from the study in r²SCAN.", "The remaining notes are on the crystal's structure and ground state.", "A real form can lie above another if it is made at high pressure or temperature. DFT can also misrank two forms, as r²SCAN puts rutile above anatase, and hcp Co above bcc."], "caution": "Some of these results are doubtful; see the notes after them.", "structure": {"cell": {"a": 4.062, "b": 11.565, "c": 4.063}, "sites": [["Sn", "4c", 0, 0.1251, 0.25], ["S", "4c", 0, 0.3476, 0.25]], "relaxed_in": "r²SCAN+rVV10", "starting_structure": "a calculated one from the Materials Project"}, "values": {"host_band_gap_eV": 0.42, "stable_charges": [1, 0], "transition_levels": [{"charges": "+1/0", "above_valence_band_eV": 0.42, "below_conduction_band_eV": 0.0, "kind": "shallow donor"}]}, "ground_state": {"method": "r²SCAN+rVV10", "program": "our DFT code", "energy_above_hull_meV_per_atom": 23, "magnetic_order": "none"}, "notes_on_the_results": {"notes": ["By its imaginary polar vibration the perfect crystal would distort at 0 K, and these numbers are for the undistorted form.", "Charges from +1 to −1 were calculated, in a supercell of 48 atoms whose images lie 11.6 Å apart. There, at one mean-value k-point, away from Γ, VASP relaxed ten defect structures with PBEsol, and then, with r²SCAN+rVV10, the best at each charge that the defect held. A relaxation stops, often at its first step in the second functional, once it is predicted to gain under 4 meV more in the first or 8 meV in the second, and that gain is counted. One that runs out of steps may have up to 50 meV left. The size correction (after Kumagai and Oba) uses a static permittivity taken as 20 to over 200 by axis. In our DFT code's perturbation theory with r²SCAN a polar vibration is imaginary, at 97i cm⁻¹, so the crystal has no static permittivity of its own, and that vibration is taken as real and very soft.", "VASP then ran DD-RSH-CAM on three of the defect's structures and on the perfect cell, with the atoms held. Those are the states that were stable in r²SCAN or might become so, and the hybrid hasn't tested any other charge. The valence-band top is the perfect cell's highest level, moved by r²SCAN's step from its k-point to the true top, and the gap of 0.4 eV is DD-RSH-CAM's by our DFT code. These values leave out spin–orbit coupling, which narrows the ground state's gap by 0.02 eV. DD-RSH-CAM's share of exact exchange falls from 100% at short range to 6% at long range, which is the inverse of the crystal's electronic permittivity, and is half way between at 0.4 Å.", "As the Fermi level rises through the gap, the defect's charge goes from +1 to 0. (+1/0) is shallow: no deeper state of its electron was found, and a hydrogen-like model with a calculated band mass of 0.22 free-electron masses binds it by under 0.01 eV. No negative state was found to be stable in the gap (though the crossing (+1/−1) lies only 0.25 eV inside the conduction band).", "Counting from the valence-band top, the study from r²SCAN+rVV10's energies, in HSE06's gap of 0.6 eV, has (+1/0) shallow, under 0.01 eV from the conduction-band bottom by a hydrogen-like model.", "At a charge of +1, it has 3 Sn at 2.13 to 2.67 Å, where S had 5 Sn at 2.57 to 2.89 Å (of which 2 Sn are now 3.50 Å away), and lies 0.6 Å off the site.", "In DD-RSH-CAM some of the charge is in a band at a charge of 0, so that state is left out.", "These further numbers aren't settled. A state at a charge of 0 isn't counted, since some of the charge is in a band. If it is counted, then by DD-RSH-CAM's own states, at +1, 0 and −1, (+1/0) lies 0.55 eV inside the conduction band. The energy of so spread an electron depends on the cell. At its one k-point, the perfect crystal's lowest empty level lies 0.75 eV above the conduction-band bottom, and the electron gains up to 0.11 eV by exchange with itself.", "The remaining notes are on the crystal's structure and ground state.", "The crystal lies 23 meV per atom above another structure of this formula, a measured one (COD 8104281) in space group Pnma.", "In r²SCAN+rVV10, a gap as narrow as this crystal's is often half the real one, or less."]}, "run_times": {"this_property": ["Our DFT code, r²SCAN DFPT permittivity and Born charges with their ground state (4 atoms, 240 k-points, 750-point k-mesh for the density and further k-points of its own for the field's response): 65 s on 4 vCPUs (AMD EPYC).", "Our DFT code, RPA@r²SCAN dielectric matrix at one q-point with its ground state (4 atoms, 6 k-points, 857 empty bands, 150 eV screening cutoff): 9 s on 4 vCPUs (AMD EPYC).", "Our DFT code, DD-RSH-CAM single point (4 atoms, 300 k-points): 44 s on 16 vCPUs (AMD EPYC).", "Our DFT code, DD-RSH-CAM's screened stand-in single point with band energies, 3 runs (4 atoms, 300 k-points): from 86 s (bands at 6 k-points) to 90 s (bands at 7 k-points) on 16 vCPUs (AMD EPYC), summing to 4.4 min.", "Our DFT code, r²SCAN single point, 2 runs (4 atoms): 3 s (120 k-points) and 7 s (400 k-points) on 4 vCPUs (AMD EPYC).", "Our DFT code, r²SCAN single point with band energies, 5 runs (4 atoms): from 5 s (240 k-points, bands at 10 k-points) to 8 s (240 k-points, bands at 239 k-points) on 4 vCPUs (AMD EPYC), summing to 30 s.", "Our DFT code, HSE06 single point with band energies (4 atoms, 300 k-points, bands at 5 k-points): 54 s on 16 vCPUs (Intel Xeon).", "Our DFT code, r²SCAN DFPT Γ-point phonons, permittivity and Born charges with their ground state (4 atoms, 240 k-points, 750-point k-mesh for the density and further k-points of its own for the field's response): 36 s on 16 vCPUs (AMD EPYC).", "pydefect, finite-size charge corrections, 11 runs: 2 to 3 s each on 4 vCPUs (AMD EPYC), summing to 31 s.", "Its runs, timed or not, include those on the perfect crystal, and the semilocal search for the defect's structures."]}}